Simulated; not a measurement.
{"formula": "Sr2InTaO6", "space_group": "C2/m", "property": "point defect", "of": {"defect": "Li on Sr's site"}, "method": {"name": "r²SCAN supercell at one k-point, searched from several starting structures in PBEsol, corrected for its size, and set against HSE06's band edges", "program": "VASP 6.6.1, with our DFT code for the band edges and the permittivity, and pydefect 0.10.1 for the correction", "known_error": "Twenty-four acceptors' levels were 0.26 eV from measured ones on average, and mostly too deep, and localised holes were up to 0.8 eV too deep; formation energies were 0.5 eV off for Schottky and Frenkel pairs, nearly all in halides, and a like calculation of neutral oxygen vacancies was 0.8 eV off."}, "notes": ["Charges from +3 to −1 were calculated, in a supercell of 60 atoms whose images lie 9.9 Å apart. There, at one mean-value k-point, away from Γ, VASP relaxed 15 defect structures with PBEsol, and then, with r²SCAN, the best at each charge that the defect held. A relaxation stops, often at its first step in the second functional, once it is predicted to gain under 4 meV more in the first or 8 meV in the second, and that gain is counted. One that runs out of steps may have up to 50 meV left. The size correction (after Kumagai and Oba) uses a static permittivity of 18 to 32 by axis.", "Its structure at a charge of +1 isn't described here, and may differ by bonds that are broken or made. Only the nearest neighbours are listed, so longer bonds may be left out. In such a compound of Ta, HSE06's gap may be too wide as well as too narrow, and the levels' depths err with it. The edges' error also passes into the formation energies of charged states, and of those with a shallow or localised carrier.", "The remaining notes are on the crystal's structure and ground state.", "In a wide-gap oxide of Ti, V, Nb, Ta, Mo or W, the gap in r²SCAN is typically 0 to 15% below the measured edge of absorption, by our tests."], "caution": "Some of these results are doubtful; see the notes after them.", "values": {"host_band_gap_eV": 5.72, "stable_charges": null, "transition_levels": [{"charges": "+2/+1", "above_valence_band_eV": null, "below_conduction_band_eV": null}, {"charges": "+1/0", "above_valence_band_eV": null, "below_conduction_band_eV": null}, {"charges": "0/-1", "above_valence_band_eV": 1.06, "below_conduction_band_eV": 4.67, "kind": "hole localised at the defect"}], "formation_energy_with_fermi_level_at_valence_band_top_eV": {"+2": 1.2, "+1": null, "0": 2.31, "-1": 3.36}, "formation_energy_with_fermi_level_in_mid_gap_eV": 0.5, "growth_for_these_energies": {"favours_the_defect": "most", "chemical_potentials_from_elements_at_0_K_eV": {"Li": -2.83, "Sr": -5.68}, "in_equilibrium_with": ["O₂ gas at 1000 K and 1 bar", "solid In₂O₃ from the Materials Project", "solid Li₃TaO₄ from the Materials Project", "solid Sr₂Ta₂O₇ from the Materials Project"]}, "unpaired_electrons": {"+2": 1, "+1": 0, "0": 1, "-1": 0}, "capture_of_a_carrier": {"charge_before": 0, "captures": "electron", "zero_phonon_line_eV": 4.67, "relaxation_energy_eV": 1.24, "mean_phonon_energy_meV": 49, "huang_rhys_factor": 25.3, "classical_barrier_to_nonradiative_capture_eV": 2.38, "emission_peak_if_radiative_eV": 3.43, "emission_width_at_300_K_eV": 0.67}}, "structure": {"cell": {"a": 9.923, "b": 5.746, "c": 5.785, "beta": 125.39}, "sites": [["Sr", "4i", 0.2495, 0, 0.7412], ["In", "2a", 0, 0, 0], ["Ta", "2d", 0, 0.5, 0.5], ["O", "4i", 0.261, 0, 0.1848], ["O", "8j", 0.0415, 0.2585, 0.3029]], "relaxed_in": "r²SCAN", "starting_structure": "a calculated one from the Materials Project"}, "ground_state": {"method": "r²SCAN", "program": "our DFT code", "energy_above_hull_meV_per_atom": 0, "magnetic_order": "none"}, "notes_on_the_results": {"notes": ["Aligned by the mean electrostatic potential, HSE06's valence-band top lies 0.75 eV below r²SCAN's, and its conduction-band bottom 0.30 eV above r²SCAN's, whose gap is 4.67 eV with the supercell's settings. These values leave out spin–orbit coupling, which narrows the ground state's gap by 0.02 eV. Unless it is said below, a deep level stays put while those edges move, so its depth changes by that edge's shift.", "The charges' crossing (+2/−1) lies 0.72 eV above the valence-band top. At the level (0/−1) the hole is localised on a single O (one with 1 In, 2 Sr and 1 Ta neighbours). Its energy is taken from the orbital that it empties, in the distorted cell with that orbital filled, since r²SCAN would spread it out, and moves with the valence-band top from r²SCAN to HSE06.", "At a charge of −1, it has 5 O at 2.09 to 2.50 Å, where Sr had 7 O at 2.50 to 2.92 Å (of which 3 O are now 3.28 to 3.39 Å away), and lies 0.8 Å off the site. At a charge of +2, with one unpaired electron and 81% of the atoms' spin on two O, it has 5 O at 2.06 to 3.04 Å, where Sr had 7 O at 2.50 to 2.92 Å (of which 2 O are now 3.03 to 3.49 Å away), and lies 0.8 Å off the site, and one O atom has moved 1.5 Å off its site, and two O have formed a bond of 1.39 Å. At a charge of 0 the defect has the localised hole. 75% of its orbital is on one O, with 10% on another O nearby. The first O's bond to Ta, of 1.94 Å, lengthens by 0.19 Å, its bond to In, of 2.14 Å, lengthens by 0.04 Å, and its 2 bonds to Sr, of 2.83 Å, change by between −0.04 and +0.13 Å.", "At a charge of 0 the defect can capture an electron from the conduction-band bottom, which frees 4.67 eV. The atoms then move, by 3.2 amu^½ Å in mass-weighted distance, and give 1.24 eV to phonons, so the emission peaks at 3.43 eV. Of that relaxation, 0.40 eV is the correction for the cell's size, mostly for the ions' polarisation beyond it. The motion and its forces are only those within the cell. By the forces that set off that motion, the phonons' mean energy is 49 meV, and so the Huang–Rhys factor is 25. That makes the band 0.58 eV wide at half its height in the cold, and 0.67 eV at 300 K. The two states' parabolas cross 2.4 eV up, which is the classical barrier to capture without light. Any error in HSE06's gap passes into these energies. Stiff modes rule the phonons' mean energy, so the Huang–Rhys factor is a lower bound. The electron is taken from its band's edge, though by this method it first traps itself in this crystal, by 0.34 eV, which would lower the zero-phonon line by as much. In our tests in GaN, this method's emission peaks were 0.15 to 0.9 eV too low.", "The closed shell at a charge of +1 came out unstable beside a stable open one, from whose structure it wasn't started. So a lower form or spin of it may have been missed, and its energy and levels aren't settled. By this method a hole also traps itself in the perfect crystal, by 0.60 eV, so no more than the rest of its depth binds it to the defect.", "These numbers aren't settled, and are only for information. The charges that came out stable are +2, 0 and −1. With the Fermi level at the valence-band top, the formation energy came out at 1.86 eV at a charge of +1. Counted from the valence-band top, the runs put the level (+2/0) at 0.56 eV.", "O₂ is taken as no richer than at 1000 K and 1 bar, and all else is at 0 K. With the Fermi level less than 2.36 eV below the conduction-band bottom its energy is below zero, so it would form until it had pushed the Fermi level back.", "Another form of this crystal is 4 meV per atom lower, so this one may be unstable to a distortion that this supercell can't hold."]}, "run_times": {"this_property": ["Our DFT code, r²SCAN single point (10 atoms, 4×4×4 k-mesh): 10 s on 4 vCPUs (AMD EPYC).", "Our DFT code, HSE06 single point with band energies (10 atoms, 48 k-points, bands at 4 k-points): 37 s on 16 vCPUs (AMD EPYC).", "Our DFT code, r²SCAN single point with band energies (10 atoms, 5×5×5 k-mesh, bands at 4 k-points): 11 s on 4 vCPUs (AMD EPYC).", "Our DFT code, r²SCAN DFPT Γ-point phonons, permittivity and Born charges with their ground state (10 atoms, 4×4×4 k-mesh, further k-points of its own for the field's response): 16 s on 16 vCPUs (AMD EPYC).", "pydefect, finite-size charge corrections, 26 runs: 2 to 5 s each on 4 vCPUs, summing to 77 s.", "Its runs, timed or not, include those on the perfect crystal, and any on an element, but not those behind its hull of competing phases."]}}